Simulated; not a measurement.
{"formula": "LiIn", "space_group": "Fd-3m", "property": "relaxed structure and ground state", "method": {"name": "rVV10", "program": "VASP 6.6.1", "in_general": "The crystal is relaxed with density functional theory in VASP, a plane-wave PAW code, using rVV10, a nonlocal van der Waals functional, with spin. DFT starts from a learned potential's guess (PET-MAD or PET-OMat) where that lies near the starting structure, and from the starting structure too where the guess goes far. A few collinear magnetic orders are tried wherever a moment survives, and the relaxation keeps the starting symmetry unless such an order lowers it. All this is at 0 K, for perfectly ordered crystals, without zero-point energy, spin–orbit coupling or a Hubbard U. VASP gives the energies, forces and stresses, and our own optimiser moves the atoms and the cell, with the stress corrected for the finite cutoff."}, "values": {"volume_Å3_per_atom": 20.93, "density_g_per_cm3": 4.83, "formation_energy_eV_per_atom": -0.238, "band_gap_eV": 0.0, "magnetic_order": "none"}, "structure": {"origin_choice": 2, "cell": {"a": 6.944}, "sites": [["Li", "8a", 0.125, 0.125, 0.125], ["In", "8b", 0.375, 0.375, 0.375]], "relaxed_in": "rVV10", "starting_structure": "a measured one from the Crystallography Open Database", "before_relaxation": {"space_group": "Fd-3m", "origin_choice": 2, "cell": {"a": 6.786}, "sites": [["Li", "8a", 0.125, 0.125, 0.125], ["In", "8b", 0.375, 0.375, 0.375]]}}, "measured": ["Measured at an unlisted temperature: a = 6.786 Å (Zeitschrift für Physikalische Chemie, Abteilung B: Chemie der Elementarprozesse, Aufbau der Materie 20, 245, 1933; COD 1539527). Cells that old were often given in kX units, and so may be 0.2% too short. The relaxed volume is 7.2% larger."], "notes_on_the_results": {"notes": ["Relaxed LiIn: space group Fd-3m, 4 atoms in the primitive cell, 20.93 Å³ per atom, 4.83 g/cm³", "Neighbours: Li has 10 In (4 at 3.01 and 6 at 3.47 Å) and 4 Li at 3.01 Å. In has 10 Li (4 at 3.01 and 6 at 3.47 Å) and 4 In at 3.01 Å.", "Formation energy: −0.238 eV per atom, from bcc Li (space group Im-3m) and fcc In (space group Fm-3m, not its usual form).", "Magnetism: no moments survive from a start with parallel spins.", "Band gap (rVV10): none, so it is a metal. Its electrons could fill whole bands, but these overlap the next by at least 0.93 eV. The density of states at the Fermi level, averaged over about 0.1 eV, is 0.22 per eV per atom."]}, "run_times": {"this_calculation": ["VASP, rVV10 single point (4 atoms, 4×4×4 k-mesh, spin-polarised, light settings): 18 s on 16 vCPUs (AMD EPYC).", "The learned potential PET-OMat, finite-difference Hessian to precondition DFT's relaxation, 2 runs (4 atoms): 8 to 9 s each on 4 vCPUs (AMD EPYC).", "VASP, rVV10 relaxation, 2 runs (4 atoms, 3 steps): 45 s (6×6×6 k-mesh) and 81 s (11×11×11 k-mesh) on 16 vCPUs (AMD EPYC).", "VASP, rVV10 single point with band energies (4 atoms, 8×8×8 k-mesh, bands at 68 k-points): 52 s on 16 vCPUs (AMD EPYC).", "Together these used 53 vCPU-minutes."]}}